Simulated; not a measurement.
{"material": "Al0.75Sc0.25N with La on 8.33% of the cation sites, as a (0001) film at +3% biaxial strain", "wanted": "its permittivity, stiffness and piezoelectric constants", "series": ["Wurtzites with 4 La on cation sites, in a cell of 48 formula units, as a film at +3% strain: the host changes", "Al0.75Sc0.25N with 4 X on cation sites, in a cell of 48 formula units, as a film at +3% strain: the element X changes", "Al0.75Sc0.25N with 4 La on cation sites, in a cell of 48 formula units, as a film: the strain changes", "Al0.75Sc0.25N with n La on cation sites, in a cell of 48 formula units, as a film at +3% strain: the number n changes"], "method": "Plane-wave PAW DFT in our DFT code, at 0 K, in a neutral periodic cell of 48 formula units, Al32Sc12La4N48, with a smooth cutoff centred at 570 eV (510 in HSE06). Structures were searched with the learned potential PET-MAD, and relaxed on the forces of r²SCAN+rVV10. The cations are in one fixed quasi-random arrangement. The film is a bulk cell with no surfaces, whose plane is held at this strain from the same composition's stress-free wurtzite phase (positive is tensile). Its height is free. Values in r²SCAN, PBEsol and LDA are each relaxed again in that functional, on its own lattice. Gaps are between the last filled and the first empty level on four k-points that include Γ, after a search for lower electronic states, and HSE06's are on the r²SCAN+rVV10 structures. Optical permittivities and Born charges are by perturbation theory, on k-points that our DFT code refines. The ions' harmonic response, the stiffness and the Berry phases are by finite differences on the k-point (¼, ¼, ¼).", "definitions": "Permittivities are relative and at fixed strain, stiffnesses are at fixed field, and piezoelectric constants are the proper ones. All are those of one domain, with no part from moving walls, hopping defects or a change of phase. Axis 3 is c, from a cation to the anion that it bonds along c, and the tensors are averaged about it. d33f = e33/C33 and e31f = e31 − e33·C13/C33 are a clamped film's, kt² = e33²/(e33² + ε₀·ε33·C33), and the sound speed is the longitudinal one at open circuit. Stiffnesses are the slopes of the stress in the strained state, and C13 is that of σ3. The effective polar frequency is that at which one vibration with all the Born charges' strength would give the ions' part of the permittivity. The shifts are means along axis 3, for a field or a strain along it, and linearity is tested only there. Coordinations are Hoppe's effective ones.", "known_errors": ["Mean errors of r²SCAN+rVV10 against measurements at room temperature, with marks that were set beforehand: undoped wurtzites' stiffness, 5% on 15 values (mark 10%); undoped wurtzites' piezoelectric constants, 17% on 6 values (mark 20%); undoped wurtzites' static permittivity, 8% on 5 values (mark 15%); AlScN's stiffness, 5% on 14 values (mark 10%) and 8% on 6 changes with doping (mark 50%); AlScN's piezoelectric constants e, 10% on 11 values (mark 20%) and 22% on 2 changes with doping (mark 50%); AlScN's piezoelectric constants d, 13% on 7 values (mark 30%); d33 in wurtzite alloys other than AlScN, 57% on 4 values (mark 30%), which misses; their gain in d33, 37% on 6 changes with doping (mark 50%); AlN alloys' coupling, 36% on 7 values (mark 30%) and 65% on 2 changes with doping (mark 50%), which misses; AlN alloys' sound speed, 6% on 5 values (mark 7%) and 20% on 3 changes with doping (mark 50%); AlN alloys' static permittivity, 19% on 8 values (mark 20%); wurtzites' optical permittivity, 12% on 11 values (mark 10%) and 37% on 5 changes with doping (mark 50%), which misses.", "For AlN and its alloys alone, the sizes were off by these amounts: static permittivity −35 to +15% (9 values); constants e −13 to +24% (14 values); constants d −22 to +28% (9 values); coupling −4 to +94% (7 values); stiffness −16 to +14% (19 values); optical permittivity −6 to −3% (3 values).", "Most alloys' measured values are films' or resonators', and laboratories differ by up to about half, so that error may not all be the method's. Strained films, GaN's piezoelectric constants and hosts other than AlN, GaN and ZnO weren't checked against measurements.", "Against denser k-meshes, in three alloys, the semilocal permittivities, stiffnesses and e33 moved by 0.2% at most, and the shears' e by under 2%.", "In 8 polar cells VASP, along our DFT code's patterns of shifts, differed on average by 12.6% in the ions' part of ε33, 1.2% in e33 and 0.3% in C33.", "In 12 nitride alloys, the standard deviation between two or three quasi-random arrangements was 0 to 8% in e33, 1 to 12% in d33f and 0 to 5% in ε33."], "phases": {"wurtzite": {"static_permittivity_33": {"r²SCAN+rVV10": 17.1, "r²SCAN": 17.09, "PBEsol": 18.91, "LDA": 18.78}, "static_permittivity_11": {"r²SCAN+rVV10": 11.33, "r²SCAN": 11.4, "PBEsol": 11.92, "LDA": 11.71}, "optical_permittivity_33": {"r²SCAN+rVV10": 5.5, "r²SCAN": 5.47, "PBEsol": 6.09, "LDA": 6.02}, "optical_permittivity_11": {"r²SCAN+rVV10": 5.33, "r²SCAN": 5.3, "PBEsol": 5.83, "LDA": 5.79}, "e33_C_per_m2": {"r²SCAN+rVV10": 3.12, "r²SCAN": 3.03, "PBEsol": 3.42, "LDA": 3.57}, "e31_C_per_m2": {"r²SCAN+rVV10": -0.61, "r²SCAN": -0.56, "PBEsol": -0.69, "LDA": -0.75}, "e15_C_per_m2": {"r²SCAN+rVV10": -0.25, "r²SCAN": -0.23, "PBEsol": -0.26, "LDA": -0.28}, "d33f_pm_per_V": {"r²SCAN+rVV10": 17.59, "r²SCAN": 16.92, "PBEsol": 22.27, "LDA": 22.42}, "e31f_C_per_m2": {"r²SCAN+rVV10": -2.68, "r²SCAN": -2.51, "PBEsol": -3.36, "LDA": -3.62}, "thickness_coupling_kt2_percent": {"r²SCAN+rVV10": 26.6, "r²SCAN": 25.3, "PBEsol": 31.3, "LDA": 32.5}, "C33_GPa": {"r²SCAN+rVV10": 178, "r²SCAN": 179, "PBEsol": 154, "LDA": 159}, "C11_GPa": {"r²SCAN+rVV10": 242, "r²SCAN": 241, "PBEsol": 232, "LDA": 244}, "C12_GPa": {"r²SCAN+rVV10": 116, "r²SCAN": 112, "PBEsol": 116, "LDA": 125}, "C13_GPa": {"r²SCAN+rVV10": 118, "r²SCAN": 115, "PBEsol": 120, "LDA": 128}, "C44_GPa": {"r²SCAN+rVV10": 97, "r²SCAN": 97, "PBEsol": 93, "LDA": 96}, "sound_speed_along_c_km_per_s": {"r²SCAN+rVV10": 8.07, "r²SCAN": 8.06, "PBEsol": 7.75, "LDA": 7.85}, "gap_eV": {"r²SCAN+rVV10": 2.76, "r²SCAN": 2.79, "PBEsol": 2.37, "LDA": 2.32, "HSE06": 3.58}, "lattice_constants_A": {"r²SCAN+rVV10": [3.391, 4.925], "r²SCAN": [3.395, 4.942], "PBEsol": [3.396, 4.886], "LDA": [3.37, 4.836]}, "what_explains_them_in_r²SCAN+rVV10": {"c_over_a": 1.453, "mean_u": 0.4088, "least_and_most_buckling_of_a_column_A": [0.12, 0.59], "volume_per_cation_site_A3": 24.52, "density_g_per_cm3": 3.712, "by_element": {"Al": {"coordination": 3.9, "bond_A": 1.935, "bader_charge_e": 2.48, "born_charge_11_33_e": [2.65, 2.8], "shift_against_N_pm_per_MV_per_cm": 0.42, "shift_against_N_pm_per_percent_of_strain": 1.55}, "La": {"coordination": 4.2, "bond_A": 2.361, "bader_charge_e": 1.81, "born_charge_11_33_e": [3.78, 3.84], "shift_against_N_pm_per_MV_per_cm": 0.41, "shift_against_N_pm_per_percent_of_strain": 1.08}, "Sc": {"coordination": 4.1, "bond_A": 2.124, "bader_charge_e": 1.89, "born_charge_11_33_e": [3.02, 3.44], "shift_against_N_pm_per_MV_per_cm": 0.69, "shift_against_N_pm_per_percent_of_strain": 2.3}, "N": {"coordination": 3.6, "bond_A": 1.977, "bader_charge_e": -2.28, "born_charge_11_33_e": [-2.84, -3.04]}}, "mean_stress_in_the_plane_GPa": 7.6, "effective_polar_frequency_11_33_per_cm": [522, 403], "ions'_part_of_the_permittivity_33": {"linear": 11.6, "between fields of ±1 MV/cm": 11.59}, "with_the_ions_clamped": {"e33_C_per_m2": -0.36, "C33_GPa": 332}, "ions'_part_of_e33_C_per_m2": {"linear": 3.48, "between strains of ±0.5%": 3.49}}}}, "changes": {"from": "Al0.75Sc0.25N with La on 8.33% of the cation sites, as a (0001) film at 0% biaxial strain", "the wurtzite phase's static permittivity along c": {"r²SCAN+rVV10": 2.38, "r²SCAN": 2.31, "PBEsol": 3.13, "LDA": 3.22, "methods_agree_on_the_sign": "yes"}, "the wurtzite phase's e33, in C/m²": {"r²SCAN+rVV10": 0.86, "r²SCAN": 0.83, "PBEsol": 0.98, "LDA": 1.03, "methods_agree_on_the_sign": "yes"}, "the wurtzite phase's d33 with its plane clamped, in pm/V": {"r²SCAN+rVV10": 7.93, "r²SCAN": 7.47, "PBEsol": 10.69, "LDA": 10.92, "methods_agree_on_the_sign": "yes"}, "the wurtzite phase's thickness coupling kt², in %": {"r²SCAN+rVV10": 12.2, "r²SCAN": 11.6, "PBEsol": 14.5, "LDA": 15.0, "methods_agree_on_the_sign": "yes"}, "the wurtzite phase's C33, in GPa": {"r²SCAN+rVV10": -56, "r²SCAN": -54, "PBEsol": -57, "LDA": -62, "methods_agree_on_the_sign": "yes"}}, "r²SCAN+rVV10_structure_of_the_wurtzite_phase": {"cell_A": [[10.172, 0.0, 0.0], [0.0, 11.745, 0.0], [0.0, 0.0, 9.85]], "fractional_positions": {"Al": "0.0001 0.0020 0.0032; 0.1610 0.2431 0.0191; 0.9996 0.1547 0.2556; 0.1646 0.4016 0.2512; 0.9936 0.9960 0.5019; 0.1542 0.2415 0.4959; 0.9963 0.1469 0.7515; 0.0029 0.4902 0.0278; 0.1627 0.9261 0.2557; 0.9984 0.5009 0.5016; 0.1592 0.7573 0.5207; 0.9890 0.6721 0.7486; 0.1588 0.9215 0.7488; 0.3363 0.1719 0.2668; 0.5055 0.4053 0.2721; 0.5117 0.2418 0.5053; 0.3308 0.4933 0.0278; 0.5018 0.7638 0.0001; 0.5088 0.9269 0.2563; 0.5074 0.7611 0.5036; 0.4998 0.9175 0.7487; 0.8428 0.2365 0.0165; 0.6652 0.1602 0.2569; 0.6718 0.9972 0.5078; 0.8352 0.2295 0.4969; 0.6753 0.1544 0.7489; 0.8299 0.7652 0.9945; 0.8274 0.9287 0.2535; 0.6714 0.5076 0.4972; 0.8334 0.7573 0.5141; 0.6687 0.6887 0.7457; 0.8390 0.9181 0.7513", "La": "0.1759 0.4098 0.7578; 0.0036 0.6838 0.2457; 0.8339 0.4009 0.7442; 0.6578 0.5097 0.9889", "Sc": "0.1658 0.7551 0.9701; 0.3233 0.0021 0.0062; 0.4940 0.2488 0.9880; 0.3325 0.9920 0.4803; 0.3289 0.1556 0.7291; 0.4996 0.4192 0.7150; 0.3391 0.6842 0.2342; 0.3291 0.5048 0.4673; 0.3458 0.6742 0.7372; 0.6708 0.9985 0.9873; 0.8337 0.4020 0.2501; 0.6637 0.6807 0.2526", "N": "0.9994 0.9988 0.1983; 0.1659 0.2369 0.2130; 0.9979 0.1547 0.4441; 0.1508 0.4047 0.4539; 0.9976 0.9919 0.6937; 0.1452 0.2210 0.6840; 0.0016 0.1636 0.9517; 0.1667 0.4131 0.0034; 0.0098 0.4860 0.2199; 0.1887 0.7845 0.1758; 0.9979 0.6724 0.4826; 0.1446 0.9091 0.4474; 0.0019 0.5213 0.6932; 0.1541 0.7582 0.7203; 0.9801 0.6561 0.9581; 0.1522 0.9306 0.9382; 0.3344 0.0086 0.2317; 0.5021 0.2476 0.2122; 0.3359 0.1779 0.4629; 0.5164 0.4063 0.4678; 0.3307 0.9806 0.6960; 0.5192 0.2353 0.6994; 0.3138 0.1716 0.9470; 0.4619 0.4138 0.9336; 0.3387 0.4857 0.2283; 0.5031 0.7757 0.1930; 0.3306 0.6948 0.4595; 0.5201 0.9160 0.4478; 0.3425 0.5146 0.6707; 0.5152 0.7658 0.6931; 0.3508 0.6562 0.9691; 0.4900 0.9159 0.9410; 0.6649 0.0059 0.2017; 0.8337 0.2236 0.2091; 0.6675 0.1576 0.4501; 0.8331 0.4101 0.4729; 0.6679 0.9938 0.7069; 0.8372 0.2079 0.6847; 0.6840 0.1739 0.9420; 0.8568 0.3969 0.9969; 0.6544 0.4980 0.2307; 0.8152 0.7802 0.1852; 0.6718 0.6752 0.4619; 0.8318 0.9180 0.4501; 0.6577 0.5299 0.7000; 0.8336 0.7604 0.7048; 0.6655 0.7052 0.9416; 0.8511 0.9199 0.9421"}}, "run_times": ["one phase's search with PET-MAD, and its r²SCAN+rVV10 relaxations in our DFT code, 2 runs (96 atoms): 236 to 328 s each on 4 vCPUs (AMD EPYC).", "one phase's r²SCAN+rVV10 relaxations in our DFT code as a clamped film, with starts and steps from PET-MAD (96 atoms): 91 s on 8 vCPUs (AMD EPYC).", "r²SCAN+rVV10 relaxations and responses to fields and strains, for 1 phase, in our DFT code (96 atoms): 645 s on 16 vCPUs (AMD EPYC).", "the phases relaxed again in r²SCAN, in our DFT code, with steps from PET-MAD (96 atoms): 66 s on 8 vCPUs (AMD EPYC).", "r²SCAN relaxations and responses to fields and strains, for 1 phase, in our DFT code (96 atoms): 596 s on 16 vCPUs (AMD EPYC).", "the phases relaxed again in PBEsol, in our DFT code, with steps from PET-MAD (96 atoms): 67 s on 8 vCPUs (AMD EPYC).", "PBEsol relaxations and responses to fields and strains, for 1 phase, in our DFT code (96 atoms): 1,251 s on 16 vCPUs (Intel Xeon).", "the phases relaxed again in LDA, in our DFT code, with steps from PET-MAD (96 atoms): 1,174 s on 8 vCPUs (Intel Xeon).", "LDA relaxations and responses to fields and strains, for 1 phase, in our DFT code (96 atoms): 324 s on 16 vCPUs (AMD EPYC).", "HSE06 single points in our DFT code, with a search for lower electronic states (96 atoms): 217 s on 16 vCPUs (AMD EPYC)."]}